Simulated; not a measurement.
{"formula": "Sr2PtIrN2", "space_group": "Pmmm", "property": "electric field gradients and quadrupole couplings", "method": {"name": "r²SCAN", "program": "dft", "known_error": "These runs use's own PAW data, which differ from the ground state's."}, "notes": ["The gradients are for atoms at rest. Vzz is the tensor's principal value of largest size. A coupling is the size of eQVzz/h, for the isotope's tabulated quadrupole moment Q (Stone, IAEA, INDC(NDS)-0833, 2021). A site's number counts its element's sites in the structure's order.", "Spin–orbit coupling is left out, which can move the gradients at and beside Pt and Ir. In our tests it moved some heavy elements' by next to nothing, and Bi's in Bi₂Se₃ by over half."], "caution": "Some of these results are doubtful; see the notes after them.", "values": {"sites": {"Sr": {"Vzz_1e21_V_per_m2": -4.19, "asymmetry": 0.26, "isotope": "87Sr", "quadrupole_coupling_size_MHz": 30.9, "highest_NQR_line_MHz": 5.12}, "Pt": {"Vzz_1e21_V_per_m2": null}, "Ir": {"Vzz_1e21_V_per_m2": -56.4, "asymmetry": 0.1, "Vzz_axis": "along a (towards a neighbouring N)", "isotope": "191Ir", "quadrupole_coupling_size_MHz": 1113, "highest_NQR_line_MHz": 557}, "N1": {"Vzz_1e21_V_per_m2": -1.0, "asymmetry": 0.03, "isotope": "14N", "quadrupole_coupling_size_MHz": 0.497, "highest_NQR_line_MHz": 0.376}, "N2": {"Vzz_1e21_V_per_m2": -4.64, "asymmetry": 0.16, "isotope": "14N", "quadrupole_coupling_size_MHz": 2.29, "highest_NQR_line_MHz": 1.81}}}, "structure": {"cell": {"a": 3.757, "b": 3.818, "c": 7.815}, "sites": [["Sr", "2q", 0, 0, 0.2522], ["Pt", "1f", 0.5, 0.5, 0], ["Ir", "1h", 0.5, 0.5, 0.5], ["N", "1b", 0.5, 0, 0], ["N", "1g", 0, 0.5, 0.5]], "relaxed_in": "r²SCAN", "starting_structure": "a calculated one from the Open Quantum Materials Database"}, "ground_state": {"method": "r²SCAN", "program": "dft", "energy_above_hull_meV_per_atom": 0, "magnetic_order": "none"}, "notes_on_the_results": {"notes": ["In 10²¹ V/m², Vzz comes out as −46.4 (asymmetry 0.05) at Pt. That isn't given as a value, since it's what is left of large parts that cancel, on which our codes have disagreed.", "By Löwdin's projections in the DFT code, Ir's d orbitals hold 7.77 electrons, and dxy + dx²−y² − (dxz + dyz)/2 − dz² is +1.01, with z along the axis of Vzz. These counts move charge from anions to cations, so they compare only between sites with like neighbours, and to about 0.03 electron. A positive imbalance makes Vzz more positive, but uneven p orbitals, which aren't counted, often outweigh it.", "The gradient at Ir is less sure than the known error says.", "At Sr, N1 and N2, a coarser mesh of k-points may change the gradient by up to a quarter, or by 0.04 × 10²¹ V/m² where it is small."]}, "run_times": {"this_property": ["r²SCAN single point with electric field gradients (6 atoms, 3,564 k-points): 98 s on 4 vCPUs (Intel Xeon).", "r²SCAN single point with electric field gradients on a coarser k-mesh as a check (6 atoms, 1,690 k-points): 24 s on 4 vCPUs (Intel Xeon).", "r²SCAN single point (6 atoms, 800 k-points): 19 s on 4 vCPUs (AMD EPYC).", "Together these used 9.4 vCPU-minutes."]}}